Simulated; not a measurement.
{"formula": "KLi2BO3", "space_group": "Pnma", "property": "surface energy and band edges", "of": {"face": "(1 0 0)", "termination": "K, with O at 0.25 Å beneath it as cut"}, "method": {"name": "r²SCAN on a slab, with HSE06 for the band edges that are marked so", "program": "dft", "known_error": "In our tests on ten faces, ionisation energies were on average 0.4 eV off in HSE06 and 0.8 in r²SCAN, and up to 1.1 and 1.7 too low (MgO), and seven faces' affinities 0.3 and 0.4 eV off on average, and up to 0.9 and 1.2; the surface energy is untested."}, "notes": ["The band edges are the crystal's own, and leave out the face's states in the gap.", "The cut parts a slightly buckled plane of atoms, and a face that ends in the whole plane can have very different values.", "The cut breaks 24.4 K–O (2.62 to 3.19 Å) and 9.7 Li–O (1.95 Å) bonds per nm², for the two new faces together.", "The slab is bare and stoichiometric. A learned potential (PET-OMat) chose its cut and starting positions, from which r²SCAN relaxed it, with its middle held. A reconstruction may have been missed.", "The remaining notes are on the crystal's structure and ground state.", "The gap in r²SCAN is typically 20 to 30% too narrow, by our tests."], "caution": "Some of these results are doubtful; see the notes after them.", "structure": {"cell": {"a": 7.924, "b": 6.382, "c": 6.433}, "sites": [["K", "4c", 0.0061, 0.25, 0.1042], ["Li", "8d", 0.1402, 0.0398, 0.5344], ["B", "4c", 0.3454, 0.25, 0.8292], ["O", "4c", 0.4621, 0.25, 0.9924], ["O", "8d", 0.2111, 0.5597, 0.2571]], "relaxed_in": "r²SCAN", "starting_structure": "a measured one from the Crystallography Open Database", "slab": {"atoms": 84, "thickness_A": 23.8, "surface_cell": {"a": 6.38, "b": 6.43, "gamma": 90.0}}}, "values": {"surface_energy_J_per_m2": 0.68, "ionisation_energy_eV": 4.75, "electron_affinity_eV": -0.17, "ionisation_energy_hse06_eV": 5.59, "electron_affinity_hse06_eV": -0.38, "gap_at_face_eV": 3.7, "filled_surface_states_above_valence_top_eV": 0.26, "empty_surface_states_below_conduction_bottom_eV": 0.95, "tensile_surface_stress_averaged_over_directions_N_per_m": -0.2, "outer_atoms_move_out_from_slab_middle_A": {"K": -0.39}}, "ground_state": {"method": "r²SCAN", "program": "dft", "energy_above_hull_meV_per_atom": 0, "magnetic_order": "none"}, "notes_on_the_results": {"notes": ["The lowest of the face's empty states lies only 0.79 eV under the vacuum level, and so may reach well outside the face.", "Another cut of this face gives 0.63 J/m²."]}, "run_times": {"this_property": ["The learned potential PET-OMat, first guess at the structure, which DFT may not use (28 atoms): 21 s on 4 vCPUs (AMD EPYC).", "The learned potential PET-OMat, screening and relaxations of candidate slabs, 4 runs: from 3.2 min (at most 128 atoms, 1 face) to 18 min (at most 128 atoms, 12 faces) on 16 vCPUs (AMD EPYC), summing to 31 min.", "r²SCAN relaxation in a fixed cell, 10 runs (cell with vacuum): from 18 s (84 atoms, 9 k-points, 4 steps) to 61 s (140 atoms, 6 k-points, 6 steps) on 16 vCPUs (AMD EPYC), summing to 5.0 min.", "r²SCAN single point, 12 runs (cell with vacuum): from 16 s (84 atoms, 4 k-points) to 60 s (84 atoms, 16 k-points) on 16 vCPUs (AMD EPYC), summing to 5.4 min.", "r²SCAN single point, 6 runs: from 11 s (28 atoms, 54 k-points) to 30 s (56 atoms, 4 k-points, cell with vacuum) on 4 vCPUs (AMD EPYC), summing to 2.2 min.", "r²SCAN single point with band energies, 5 runs (cell with vacuum): from 39 s (84 atoms, 16 k-points, bands at 16 k-points) to 79 s (140 atoms, 9 k-points, bands at 14 k-points) on 16 vCPUs (AMD EPYC), summing to 4.5 min.", "r²SCAN single point with band energies, 2 runs (28 atoms, bands at 1 k-point): 9 s (3×3×3 k-mesh) and 10 s (24 k-points) on 4 vCPUs (AMD EPYC).", "HSE06 single point, 6 runs: from 13 s (28 atoms, 3×3×3 k-mesh) to 73 s (84 atoms, 4 k-points, cell with vacuum) on 16 vCPUs (AMD EPYC), summing to 3.9 min.", "Together these used 13 vCPU-hours.", "These runs were for 5 cuts of its faces together."]}}